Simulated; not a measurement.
{"material": "amorphous Al₀.₅Hf₀.₅O₁.₀₇N₀.₄₆ on Si", "family": "amorphous insulators on silicon, germanium and other cubic channels", "design": {"channel": "Si", "host": "Hf", "guest": "Al", "share": 0.5, "nitrogen": 0.3}, "what": "one periodic stack of amorphous Al₀.₅Hf₀.₅O₁.₀₇N₀.₄₆ and Si(001), with two interfaces", "formula": "Al25Hf25N27O63Si88", "method": "A stack is periodic, with two abrupt interfaces on Si(001), and has no native oxide, interlayer, hydrogen or fixed charge. The insulator has just enough extra anions to take the electrons of the faces' cut bonds. The insulator was melted and quenched between the faces by the learned potential PET-MAD, with every mass set to 25 u, under restraints that keep the channel whole, its back bonds free of anions, the anions apart and the film unpolarised. Then r²SCAN relaxed it for up to about eight steps at one k-point, with the channel's inner planes held, and lined up the two sides by the potentials at their atoms. The insulator's edges are medians over 6 cells of the glass alone, which PET-MAD quenched and r²SCAN relaxed. They are from PBE0 with 1/ε∞ of exact exchange, in one snapshot of PET-MAD's zero-point and 300 K vibrations. The channel's edges are HSE06's at r²SCAN's lattice, with the valence edge raised as spin–orbit coupling raises r²SCAN's. The code is our DFT code, but for the channel's lattice and spin–orbit shift and the glass's ε∞, which are VASP's.", "check_against_measurements": {"summary": "This method failed its check, against internal photoemission from one group on 12 channels and photoemission from seven groups on silicon. Between channels, a change in the insulator's conduction edge over the channel's valence edge was 0.68 eV off (root mean square), where 0.5 was allowed and predicting no change gives 0.70. A change of insulator was 0.69 eV off for electrons, against 0.64, and 0.87 for holes, against 0.92. Without silica, both were about twice as far off as predicting no change. Against internal photoemission, the conduction edges of insulators other than silica lay 0.5 eV too low on silicon, on average, and 0.5 eV too high on germanium. Barriers for holes were 0.7 eV too high on average, and Al₂O₃'s and HfO₂'s on silicon 0.9 to 2.3 eV too high. Nine of the alloy channels weren't compared, SiGe among them. The channel's gap, which the barrier for electrons subtracts, is unchecked, as are the density, the permittivity and the bonds.", "properties": {}}, "caveats": ["The potential feels no long-range field, and it sets where the ions near the interface end up, and so the interface's dipole. Melting eight pairs again in r²SCAN moved their mean barriers by up to 0.7 eV, and the standard errors leave that out.", "A stack has a gap if r²SCAN gives it over 0.3 eV at its one k-point. The others are averaged in, and the mean is unsound if they are the majority.", "By our own rule, a cell is partly crystallised if its cations' strongest Bragg peak is over half a perfect crystal's. Glassy ones have 0.15 to 0.4 of it, and some lie between.", "The hybrid's gaps of these glasses can miss those of real films by about 2 eV either way. Silica's is 9.9 eV against a measured 8.9 (Afanas'ev and Stesmans, 2000)."], "against_photoemission": "This very pair wasn't compared. In the check's Al₂Hf₂O₇ on Si, the insulator's conduction edge over the channel's valence edge is 0.76 eV below one group's measured value, and the barrier for holes is 1.77 eV above one group's measured value. Nitrogen moves the valence edge, and this design may miss by another amount.", "this_stack": {"electron_barrier_ev": 1.438, "hole_barrier_ev": 2.215, "r2scan_gap_at_one_k_point_ev": 0.799}, "mean_of_all_stacks": {"electron_barrier_ev": 1.08, "hole_barrier_ev": 2.577, "percent_with_a_gap": 100.0}, "partly_crystallised": false, "strongest_bragg_peak_of_the_cations": 0.29, "mean_atom_of_the_channel_faces": {"bonds_to_insulator_anions": 1.938, "bonds_to_insulator_cations": 0.0, "bonds_along_the_face": 0.0, "share_with_under_four_bonds": 0.062}, "largest_force_left_ev_angstrom": 0.136, "quench_ps": 13.8, "structure_from_learned_potential": {"lattice_angstrom": [[10.88, 0.0, 0.0], [0.0, 10.88, 0.0], [0.0, 0.0, 30.177]], "sites_fractional": [["Si", 0.9592, 0.0006, 0.4574], ["Si", 0.2526, 0.2727, 0.4576], ["Si", 0.0264, 0.5111, 0.4507], ["Si", 0.2358, 0.7326, 0.4488], ["Si", 0.5445, 0.0376, 0.4609], ["Si", 0.7353, 0.2398, 0.4462], ["Si", 0.4583, 0.4792, 0.4513], ["Si", 0.7721, 0.7754, 0.4518], ["Si", 0.1273, 0.3722, 0.4035], ["Si", 0.3801, 0.1297, 0.4154], ["Si", 0.1222, 0.8911, 0.4136], ["Si", 0.369, 0.6233, 0.4015], ["Si", 0.6121, 0.3766, 0.407], ["Si", 0.8659, 0.1224, 0.4022], ["Si", 0.628, 0.8869, 0.4079], ["Si", 0.8733, 0.6215, 0.4102], ["Si", 0.9988, 0.2478, 0.3605], ["Si", 0.2534, 0.0054, 0.3658], ["Si", 0.0021, 0.7536, 0.3648], ["Si", 0.2467, 0.4984, 0.3579], ["Si", 0.4948, 0.247, 0.3623], ["Si", 0.7484, 0.9961, 0.358], ["Si", 0.5031, 0.7536, 0.3619], ["Si", 0.7463, 0.5005, 0.3631], ["Si", 0.125, 0.125, 0.3155], ["Si", 0.375, 0.375, 0.3155], ["Si", 0.125, 0.625, 0.3155], ["Si", 0.375, 0.875, 0.3155], ["Si", 0.625, 0.125, 0.3155], ["Si", 0.875, 0.375, 0.3155], ["Si", 0.625, 0.625, 0.3155], ["Si", 0.875, 0.875, 0.3155], ["Si", 0.0, 0.0, 0.2704], ["Si", 0.25, 0.25, 0.2704], ["Si", 0.0, 0.5, 0.2704], ["Si", 0.25, 0.75, 0.2704], ["Si", 0.5, 0.0, 0.2704], ["Si", 0.75, 0.25, 0.2704], ["Si", 0.5, 0.5, 0.2704], ["Si", 0.75, 0.75, 0.2704], ["Si", 0.125, 0.375, 0.2253], ["Si", 0.375, 0.125, 0.2253], ["Si", 0.125, 0.875, 0.2253], ["Si", 0.375, 0.625, 0.2253], ["Si", 0.625, 0.375, 0.2253], ["Si", 0.875, 0.125, 0.2253], ["Si", 0.625, 0.875, 0.2253], ["Si", 0.875, 0.625, 0.2253], ["Si", 0.0, 0.25, 0.1803], ["Si", 0.25, 0.0, 0.1803], ["Si", 0.0, 0.75, 0.1803], ["Si", 0.25, 0.5, 0.1803], ["Si", 0.5, 0.25, 0.1803], ["Si", 0.75, 0.0, 0.1803], ["Si", 0.5, 0.75, 0.1803], ["Si", 0.75, 0.5, 0.1803], ["Si", 0.125, 0.125, 0.1352], ["Si", 0.375, 0.375, 0.1352], ["Si", 0.125, 0.625, 0.1352], ["Si", 0.375, 0.875, 0.1352], ["Si", 0.625, 0.125, 0.1352], ["Si", 0.875, 0.375, 0.1352], ["Si", 0.625, 0.625, 0.1352], ["Si", 0.875, 0.875, 0.1352], ["Si", 0.9978, 0.0033, 0.0908], ["Si", 0.2582, 0.2487, 0.0875], ["Si", 0.0111, 0.4969, 0.0861], ["Si", 0.247, 0.752, 0.0887], ["Si", 0.5037, 0.9927, 0.0897], ["Si", 0.7542, 0.2467, 0.0889], ["Si", 0.5049, 0.4895, 0.089], ["Si", 0.7546, 0.7441, 0.0914], ["Si", 0.1472, 0.3763, 0.0363], ["Si", 0.3837, 0.1161, 0.0432], ["Si", 0.1132, 0.8774, 0.0451], ["Si", 0.3858, 0.6294, 0.0467], ["Si", 0.6218, 0.3513, 0.0408], ["Si", 0.8869, 0.1315, 0.0419], ["Si", 0.6362, 0.8689, 0.0455], ["Si", 0.8803, 0.6269, 0.0444], ["Si", 0.033, 0.2355, 0.9917], ["Si", 0.2252, 0.0192, 0.0029], ["Si", 0.969, 0.7793, 0.9959], ["Si", 0.3157, 0.4835, 0.9973], ["Si", 0.5401, 0.1795, 0.9907], ["Si", 0.7667, 0.9892, 0.0018], ["Si", 0.5331, 0.7231, 0.0007], ["Si", 0.741, 0.501, 0.0061], ["Hf", 0.5772, 0.5193, 0.601], ["N", 0.347, 0.3885, 0.4847], ["O", 0.3069, 0.4774, 0.8628], ["O", 0.2424, 0.7097, 0.888], ["O", 0.415, 0.5299, 0.7213], ["O", 0.6557, 0.0828, 0.9795], ["O", 0.7697, 0.225, 0.7806], ["O", 0.4673, 0.2099, 0.9452], ["Al", 0.5965, 0.345, 0.7009], ["N", 0.2111, 0.2559, 0.8738], ["Hf", 0.6229, 0.2992, 0.8253], ["Hf", 0.8515, 0.1294, 0.8293], ["N", 0.4522, 0.9513, 0.8792], ["Hf", 0.0881, 0.9312, 0.833], ["O", 0.1779, 0.7291, 0.6692], ["Hf", 0.5046, 0.7502, 0.507], ["O", 0.6183, 0.1472, 0.5871], ["N", 0.0827, 0.6106, 0.7419], ["N", 0.8033, 0.6645, 0.7815], ["N", 0.2112, 0.4806, 0.6574], ["O", 0.5463, 0.2811, 0.7557], ["O", 0.3324, 0.6946, 0.7972], ["Hf", 0.9341, 0.9816, 0.576], ["Hf", 0.2816, 0.6155, 0.6144], ["O", 0.2993, 0.9278, 0.97], ["Al", 0.4639, 0.673, 0.7047], ["O", 0.0434, 0.5216, 0.8853], ["Hf", 0.4698, 0.1479, 0.6355], ["O", 0.6496, 0.4827, 0.8044], ["N", 0.3685, 0.5097, 0.569], ["Al", 0.1595, 0.4189, 0.8613], ["O", 0.7117, 0.7324, 0.4995], ["Al", 0.4622, 0.8152, 0.6083], ["N", 0.4847, 0.7326, 0.9478], ["O", 0.4441, 0.0657, 0.7075], ["O", 0.5022, 0.9349, 0.4973], ["O", 0.1556, 0.2222, 0.4949], ["O", 0.0408, 0.4462, 0.5028], ["O", 0.7849, 0.4468, 0.958], ["O", 0.292, 0.036, 0.6399], ["Al", 0.763, 0.7582, 0.6681], ["O", 0.9175, 0.0944, 0.7145], ["N", 0.0421, 0.1172, 0.8201], ["O", 0.4899, 0.0157, 0.7927], ["O", 0.0406, 0.6982, 0.9579], ["O", 0.6242, 0.7906, 0.7037], ["O", 0.7172, 0.4002, 0.6128], ["O", 0.9997, 0.8086, 0.8802], ["N", 0.5332, 0.9529, 0.634], ["N", 0.6389, 0.1558, 0.4821], ["Al", 0.6866, 0.9969, 0.6054], ["Al", 0.1652, 0.227, 0.8073], ["O", 0.6354, 0.6043, 0.988], ["N", 0.563, 0.7299, 0.5691], ["O", 0.7335, 0.5809, 0.8828], ["Al", 0.9502, 0.7099, 0.7542], ["O", 0.5075, 0.427, 0.6536], ["O", 0.5013, 0.6325, 0.8646], ["Al", 0.3443, 0.6269, 0.8483], ["O", 0.1312, 0.3878, 0.8048], ["Hf", 0.343, 0.057, 0.8404], ["Hf", 0.2403, 0.1165, 0.7053], ["Hf", 0.5589, 0.5619, 0.9227], ["O", 0.7911, 0.9632, 0.8041], ["O", 0.4518, 0.2262, 0.8413], ["Hf", 0.1668, 0.8122, 0.5493], ["Hf", 0.8733, 0.2681, 0.7251], ["Al", 0.8774, 0.8925, 0.9101], ["O", 0.8465, 0.3109, 0.4729], ["O", 0.634, 0.2154, 0.6665], ["O", 0.0697, 0.2828, 0.5805], ["O", 0.1357, 0.1903, 0.6548], ["Al", 0.4271, 0.8381, 0.7888], ["Al", 0.6489, 0.6356, 0.8309], ["Hf", 0.3984, 0.3214, 0.899], ["Al", 0.6604, 0.232, 0.5379], ["N", 0.1333, 0.1202, 0.9734], ["O", 0.5183, 0.5781, 0.4851], ["Al", 0.3587, 0.4244, 0.6818], ["N", 0.1343, 0.6199, 0.4631], ["O", 0.8772, 0.8765, 0.4648], ["Hf", 0.0613, 0.3539, 0.6456], ["Al", 0.7606, 0.2374, 0.6193], ["N", 0.8679, 0.888, 0.9723], ["Al", 0.8047, 0.4837, 0.6541], ["N", 0.2836, 0.1681, 0.7709], ["O", 0.5645, 0.3956, 0.8847], ["O", 0.5717, 0.3704, 0.5466], ["N", 0.2987, 0.7429, 0.5035], ["N", 0.7357, 0.628, 0.6285], ["Hf", 0.3571, 0.8414, 0.9189], ["Al", 0.9782, 0.9556, 0.6936], ["Hf", 0.7623, 0.7562, 0.5683], ["O", 0.0331, 0.9406, 0.6348], ["Hf", 0.7326, 0.8286, 0.7635], ["O", 0.9676, 0.5253, 0.6566], ["O", 0.9274, 0.0409, 0.8907], ["O", 0.8257, 0.0838, 0.6185], ["O", 0.96, 0.8048, 0.5583], ["Al", 0.5002, 0.9166, 0.6936], ["N", 0.8802, 0.8132, 0.7098], ["N", 0.738, 0.4337, 0.7096], ["N", 0.3963, 0.8156, 0.726], ["O", 0.9897, 0.2847, 0.9409], ["O", 0.732, 0.8642, 0.8904], ["N", 0.2603, 0.9144, 0.8039], ["Hf", 0.9744, 0.2679, 0.5185], ["Al", 0.083, 0.6827, 0.9025], ["Hf", 0.6229, 0.9481, 0.8505], ["O", 0.6727, 0.1288, 0.8543], ["O", 0.1419, 0.6282, 0.5685], ["O", 0.8175, 0.2507, 0.5568], ["O", 0.8824, 0.3021, 0.6554], ["N", 0.2889, 0.8154, 0.5993], ["N", 0.5879, 0.7913, 0.8061], ["Al", 0.1911, 0.8895, 0.6496], ["O", 0.0539, 0.3359, 0.7178], ["Al", 0.4097, 0.3548, 0.5462], ["O", 0.7521, 0.9401, 0.5532], ["Hf", 0.2033, 0.1435, 0.5915], ["Hf", 0.0863, 0.1407, 0.9063], ["Al", 0.7682, 0.5036, 0.7641], ["Hf", 0.86, 0.4498, 0.8988], ["Hf", 0.2061, 0.7938, 0.7488], ["O", 0.3638, 0.2624, 0.682], ["O", 0.9035, 0.42, 0.7741], ["O", 0.1301, 0.9966, 0.5577], ["Hf", 0.2212, 0.539, 0.517], ["Al", 0.0975, 0.5946, 0.6825], ["O", 0.4518, 0.6747, 0.6448], ["N", 0.152, 0.9465, 0.7095], ["O", 0.9536, 0.0736, 0.5066], ["O", 0.7748, 0.8627, 0.6251], ["Al", 0.0541, 0.4534, 0.7601], ["O", 0.0378, 0.8179, 0.7844], ["O", 0.8196, 0.3143, 0.8608], ["N", 0.3966, 0.4633, 0.9512], ["N", 0.3657, 0.2211, 0.5806], ["Al", 0.4508, 0.1505, 0.7593], ["O", 0.1982, 0.9968, 0.886]]}, "structure_after_r2scan": {"lattice_angstrom": [[10.88, 0.0, 0.0], [0.0, 10.88, 0.0], [0.0, 0.0, 30.177]], "sites_fractional": [["Si", 0.9536, 0.003, 0.457], ["Si", 0.2474, 0.2755, 0.4576], ["Si", 0.0215, 0.5131, 0.4487], ["Si", 0.2311, 0.7352, 0.4477], ["Si", 0.5397, 0.0392, 0.4596], ["Si", 0.7295, 0.2419, 0.4451], ["Si", 0.454, 0.4823, 0.4508], ["Si", 0.7679, 0.7783, 0.452], ["Si", 0.1228, 0.3725, 0.4033], ["Si", 0.3755, 0.1319, 0.4159], ["Si", 0.1183, 0.8948, 0.4135], ["Si", 0.3656, 0.6264, 0.4011], ["Si", 0.6075, 0.38, 0.4068], ["Si", 0.8619, 0.1245, 0.4018], ["Si", 0.6255, 0.8896, 0.4078], ["Si", 0.8676, 0.6244, 0.41], ["Si", 0.9973, 0.2467, 0.3599], ["Si", 0.2525, 0.006, 0.3654], ["Si", 0.0002, 0.7535, 0.3647], ["Si", 0.2454, 0.4975, 0.3578], ["Si", 0.4934, 0.2467, 0.3622], ["Si", 0.7481, 0.9957, 0.3576], ["Si", 0.503, 0.7536, 0.3617], ["Si", 0.7447, 0.5004, 0.3626], ["Si", 0.125, 0.125, 0.3155], ["Si", 0.375, 0.375, 0.3155], ["Si", 0.125, 0.625, 0.3155], ["Si", 0.375, 0.875, 0.3155], ["Si", 0.625, 0.125, 0.3155], ["Si", 0.875, 0.375, 0.3155], ["Si", 0.625, 0.625, 0.3155], ["Si", 0.875, 0.875, 0.3155], ["Si", 0.0, 0.0, 0.2704], ["Si", 0.25, 0.25, 0.2704], ["Si", 0.0, 0.5, 0.2704], ["Si", 0.25, 0.75, 0.2704], ["Si", 0.5, 0.0, 0.2704], ["Si", 0.75, 0.25, 0.2704], ["Si", 0.5, 0.5, 0.2704], ["Si", 0.75, 0.75, 0.2704], ["Si", 0.125, 0.375, 0.2253], ["Si", 0.375, 0.125, 0.2253], ["Si", 0.125, 0.875, 0.2253], ["Si", 0.375, 0.625, 0.2253], ["Si", 0.625, 0.375, 0.2253], ["Si", 0.875, 0.125, 0.2253], ["Si", 0.625, 0.875, 0.2253], ["Si", 0.875, 0.625, 0.2253], ["Si", 0.0, 0.25, 0.1803], ["Si", 0.25, 0.0, 0.1803], ["Si", 0.0, 0.75, 0.1803], ["Si", 0.25, 0.5, 0.1803], ["Si", 0.5, 0.25, 0.1803], ["Si", 0.75, 0.0, 0.1803], ["Si", 0.5, 0.75, 0.1803], ["Si", 0.75, 0.5, 0.1803], ["Si", 0.125, 0.125, 0.1352], ["Si", 0.375, 0.375, 0.1352], ["Si", 0.125, 0.625, 0.1352], ["Si", 0.375, 0.875, 0.1352], ["Si", 0.625, 0.125, 0.1352], ["Si", 0.875, 0.375, 0.1352], ["Si", 0.625, 0.625, 0.1352], ["Si", 0.875, 0.875, 0.1352], ["Si", 0.9974, 0.0039, 0.0908], ["Si", 0.2583, 0.2497, 0.0875], ["Si", 0.0101, 0.4985, 0.0865], ["Si", 0.2459, 0.753, 0.0891], ["Si", 0.5022, 0.994, 0.0901], ["Si", 0.7534, 0.2477, 0.0891], ["Si", 0.5036, 0.4905, 0.0889], ["Si", 0.7537, 0.7446, 0.0913], ["Si", 0.1453, 0.3791, 0.0368], ["Si", 0.3827, 0.1171, 0.0432], ["Si", 0.1137, 0.8784, 0.045], ["Si", 0.3854, 0.6332, 0.0469], ["Si", 0.6212, 0.3533, 0.0407], ["Si", 0.886, 0.1338, 0.0423], ["Si", 0.6345, 0.8715, 0.046], ["Si", 0.8804, 0.628, 0.044], ["Si", 0.0326, 0.237, 0.993], ["Si", 0.2241, 0.0211, 0.0029], ["Si", 0.9684, 0.7829, 0.9968], ["Si", 0.3144, 0.4887, 0.9972], ["Si", 0.539, 0.1833, 0.9917], ["Si", 0.7651, 0.9925, 0.0029], ["Si", 0.5318, 0.727, 0.0008], ["Si", 0.7377, 0.5052, 0.0064], ["Hf", 0.5663, 0.526, 0.6023], ["N", 0.3434, 0.3915, 0.4835], ["O", 0.307, 0.4831, 0.8632], ["O", 0.2408, 0.7141, 0.8879], ["O", 0.3739, 0.5273, 0.7221], ["O", 0.6545, 0.0859, 0.9804], ["O", 0.7652, 0.2324, 0.781], ["O", 0.4675, 0.2132, 0.9456], ["Al", 0.5884, 0.3466, 0.7003], ["N", 0.2093, 0.2611, 0.8737], ["Hf", 0.613, 0.3041, 0.824], ["Hf", 0.8477, 0.1421, 0.8309], ["N", 0.4472, 0.954, 0.8782], ["Hf", 0.0762, 0.9383, 0.8346], ["O", 0.1732, 0.7297, 0.6666], ["Hf", 0.5006, 0.7516, 0.5063], ["O", 0.6096, 0.1509, 0.5856], ["N", 0.0806, 0.6151, 0.7422], ["N", 0.7966, 0.6689, 0.7813], ["N", 0.1974, 0.483, 0.6543], ["O", 0.5381, 0.2819, 0.7548], ["O", 0.3355, 0.7035, 0.7981], ["Hf", 0.9256, 0.9808, 0.5782], ["Hf", 0.2683, 0.6184, 0.6122], ["O", 0.2977, 0.9303, 0.9694], ["Al", 0.4174, 0.6672, 0.7039], ["O", 0.0435, 0.5273, 0.8857], ["Hf", 0.4605, 0.1487, 0.6334], ["O", 0.6441, 0.4869, 0.8039], ["N", 0.3598, 0.5112, 0.5687], ["Al", 0.1599, 0.4245, 0.8615], ["O", 0.7077, 0.7337, 0.4998], ["Al", 0.4533, 0.8171, 0.6076], ["N", 0.4853, 0.7359, 0.9474], ["O", 0.435, 0.0684, 0.7069], ["O", 0.4965, 0.9356, 0.496], ["O", 0.1528, 0.226, 0.4961], ["O", 0.0348, 0.4501, 0.5009], ["O", 0.7738, 0.4548, 0.9564], ["O", 0.2827, 0.0399, 0.6382], ["Al", 0.7608, 0.7761, 0.6692], ["O", 0.9164, 0.098, 0.7155], ["N", 0.038, 0.126, 0.8218], ["O", 0.4813, 0.0173, 0.7924], ["O", 0.0411, 0.7033, 0.9584], ["O", 0.64, 0.8452, 0.7052], ["O", 0.7099, 0.4117, 0.6136], ["O", 0.994, 0.8108, 0.8812], ["N", 0.5254, 0.9556, 0.6321], ["N", 0.6335, 0.1579, 0.481], ["Al", 0.6785, 0.0022, 0.6042], ["Al", 0.1606, 0.2337, 0.8072], ["O", 0.633, 0.6095, 0.9891], ["N", 0.5536, 0.7286, 0.5691], ["O", 0.736, 0.5856, 0.8813], ["Al", 0.946, 0.7106, 0.755], ["O", 0.497, 0.4364, 0.6563], ["O", 0.5032, 0.6382, 0.8647], ["Al", 0.3464, 0.6318, 0.8487], ["O", 0.1272, 0.3942, 0.8053], ["Hf", 0.3356, 0.0602, 0.8411], ["Hf", 0.2317, 0.1222, 0.7043], ["Hf", 0.5632, 0.5667, 0.9221], ["O", 0.7911, 0.974, 0.8064], ["O", 0.4458, 0.2289, 0.8405], ["Hf", 0.16, 0.816, 0.5473], ["Hf", 0.8694, 0.2731, 0.725], ["Al", 0.8745, 0.8967, 0.9114], ["O", 0.8402, 0.3143, 0.4718], ["O", 0.6235, 0.221, 0.6644], ["O", 0.059, 0.2867, 0.5797], ["O", 0.1276, 0.1955, 0.6533], ["Al", 0.4311, 0.8423, 0.7882], ["Al", 0.6528, 0.6422, 0.8294], ["Hf", 0.3972, 0.3255, 0.8996], ["Al", 0.6526, 0.2361, 0.5367], ["N", 0.1321, 0.1231, 0.9739], ["O", 0.515, 0.5799, 0.4849], ["Al", 0.3421, 0.4225, 0.6796], ["N", 0.1306, 0.6206, 0.4602], ["O", 0.8745, 0.8774, 0.4656], ["Hf", 0.0492, 0.3569, 0.6441], ["Al", 0.7515, 0.2457, 0.6184], ["N", 0.8672, 0.8919, 0.9734], ["Al", 0.7928, 0.4961, 0.6556], ["N", 0.2754, 0.1722, 0.7698], ["O", 0.5608, 0.3993, 0.8839], ["O", 0.5647, 0.3739, 0.547], ["N", 0.2934, 0.7413, 0.5024], ["N", 0.7209, 0.6413, 0.632], ["Hf", 0.3561, 0.8431, 0.919], ["Al", 0.9762, 0.958, 0.6947], ["Hf", 0.7543, 0.7599, 0.5684], ["O", 0.0269, 0.9434, 0.6357], ["Hf", 0.7361, 0.8431, 0.7643], ["O", 0.9564, 0.5306, 0.6576], ["O", 0.928, 0.0426, 0.891], ["O", 0.816, 0.0918, 0.6173], ["O", 0.9505, 0.806, 0.5581], ["Al", 0.4984, 0.9225, 0.6931], ["N", 0.8839, 0.814, 0.7105], ["N", 0.7287, 0.4364, 0.71], ["N", 0.3951, 0.8188, 0.7258], ["O", 0.9876, 0.2892, 0.9427], ["O", 0.7276, 0.873, 0.8922], ["N", 0.2479, 0.9205, 0.8048], ["Hf", 0.9662, 0.271, 0.5174], ["Al", 0.0821, 0.6877, 0.9031], ["Hf", 0.6202, 0.9554, 0.8517], ["O", 0.6682, 0.138, 0.8548], ["O", 0.1345, 0.6328, 0.5656], ["O", 0.808, 0.2598, 0.5563], ["O", 0.873, 0.3044, 0.6558], ["N", 0.2804, 0.8199, 0.5974], ["N", 0.5918, 0.7992, 0.8063], ["Al", 0.1855, 0.8925, 0.6487], ["O", 0.0511, 0.3378, 0.7175], ["Al", 0.4036, 0.3581, 0.5452], ["O", 0.7397, 0.9408, 0.5528], ["Hf", 0.1938, 0.1483, 0.59], ["Hf", 0.0839, 0.1469, 0.9067], ["Al", 0.7629, 0.5076, 0.7639], ["Hf", 0.8617, 0.4564, 0.8994], ["Hf", 0.1994, 0.8036, 0.7525], ["O", 0.3546, 0.2628, 0.6794], ["O", 0.9001, 0.4259, 0.7725], ["O", 0.1181, 0.9992, 0.558], ["Hf", 0.2154, 0.5417, 0.5146], ["Al", 0.0889, 0.5993, 0.6821], ["O", 0.4381, 0.6779, 0.6453], ["N", 0.1501, 0.9483, 0.7092], ["O", 0.9462, 0.0781, 0.5055], ["O", 0.7806, 0.8723, 0.6238], ["Al", 0.0521, 0.4567, 0.7595], ["O", 0.0297, 0.8222, 0.7858], ["O", 0.8255, 0.3207, 0.8619], ["N", 0.3969, 0.4662, 0.9515], ["N", 0.3571, 0.2239, 0.5795], ["Al", 0.4417, 0.1518, 0.7589], ["O", 0.1933, 0.0019, 0.8862]]}, "definitions": "The barrier for holes is the channel's valence edge less the insulator's, and that for electrons is the insulator's conduction edge less the channel's. By our own rule, the glass's valence edge passes over one filled level for every 20 anions, which in oxides usually puts it 0.2 to 0.7 eV under the highest, and with nitrogen can put it further. Its conduction edge passes over up to as many empty levels that are spread over fewer than ten atoms.", "run_times": ["r²SCAN and HSE06 on the channel's crystal in our DFT code (8 atoms): 26 s on 16 vCPUs (Intel Xeon).", "melt, quench and vibrations of the glass with PET-MAD, 6 runs (111 atoms): 2,237 to 5,123 s each on 4 vCPUs (AMD EPYC).", "r²SCAN relaxation of the glass in our DFT code, 6 runs (111 atoms): 168 to 415 s each on 16 vCPUs (AMD EPYC, Intel Xeon).", "levels of the glass in our DFT code, once with HSE06 and twice with dielectric-dependent PBE0, 6 runs (111 atoms): 306 to 1,129 s each on 16 vCPUs (AMD EPYC, Intel Xeon).", "melt and quench of the insulator on the channel with PET-MAD, 10 runs (228 atoms): 511 to 2,838 s each on 16 vCPUs (AMD EPYC, Intel Xeon).", "r²SCAN relaxation of the stack in our DFT code, 10 runs (228 atoms): 135 to 395 s each on 16 vCPUs (AMD EPYC, Intel Xeon)."]}